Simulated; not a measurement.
{"formula": "C32H32N2O2", "space_group": "P-1", "property": "Bader charges", "method": {"name": "r²SCAN+rVV10, with Bader's analysis of the density", "program": "our DFT code", "known_error": "In our tests on over 100 crystals, our DFT code's and VASP's mean charges of an element differed by 0.01 e in the median, and by about 0.3 e at most, in perchlorates, where our DFT code's match a calculation with all the electrons."}, "notes": ["Sites are numbered by element in the order of the structure's list, and are given only where an element's atoms differ by 0.05 e or more.", "A Bader charge is not an oxidation state: in a salt it's usually smaller, and in an alloy it also counts how the atoms share the space.", "Our own script averages the atoms' charges, and gives any maximum of the density on a bond between two like atoms of a non-metal or metalloid to those atoms."], "caution": "The crystal's structure or ground state is in some doubt; see the notes after the results.", "values": {"mean_charges_e": {"C": 0.12, "H": 0.04, "O": -1.16, "N": -1.3}, "charges_of_unlike_sites_e": {"C1": 0.0, "C2": 0.1, "C3": 0.9, "C4": -0.03, "C5": 0.0, "C6": -0.05, "C7": -0.01, "C8": -0.04, "C9": 0.01, "C10": 0.03, "C11": 0.45, "C12": 0.53, "C13": -0.03, "C14": -0.02, "C15": 0.03, "C16": -0.01, "H1": 0.07, "H2": 0.1, "H3": 0.0, "H4": 0.03, "H5": 0.05, "H6": 0.04, "H7": 0.06, "H8": -0.01, "H9": -0.02, "H10": 0.04, "H11": 0.01, "H12": 0.01, "H13": 0.05, "H14": 0.11, "H15": 0.03, "H16": 0.0}, "mean_basin_volumes_Å3": {"C": 9.8, "H": 6.6, "O": 14.1, "N": 21.2}}, "structure": {"cell": {"a": 7.47, "b": 8.405, "c": 10.488, "alpha": 96.59, "beta": 110.34, "gamma": 82.59}, "sites": [["C", "2i", 0.035, 0.1319, 0.4414], ["C", "2i", 0.0637, 0.2685, 0.3768], ["C", "2i", 0.0302, 0.7356, 0.7664], ["C", "2i", 0.0725, 0.9914, 0.6389], ["C", "2i", 0.1078, 0.1194, 0.5824], ["C", "2i", 0.1634, 0.5653, 0.2616], ["C", "2i", 0.1678, 0.3934, 0.4457], ["C", "2i", 0.2188, 0.6993, 0.2254], ["C", "2i", 0.2137, 0.532, 0.3988], ["C", "2i", 0.3051, 0.1837, 0.0039], ["C", "2i", 0.3142, 0.9806, 0.1606], ["C", "2i", 0.3252, 0.807, 0.327], ["C", "2i", 0.3246, 0.6413, 0.4984], ["C", "2i", 0.3671, 0.3426, 0.9859], ["C", "2i", 0.3807, 0.1397, 0.1518], ["C", "2i", 0.3797, 0.776, 0.4644], ["H", "2i", 0.0804, 0.4854, 0.1805], ["H", "2i", 0.1793, 0.719, 0.1186], ["H", "2i", 0.1483, 0.1882, 0.9665], ["H", "2i", 0.1572, 0.9862, 0.12], ["H", "2i", 0.1292, 0.9873, 0.7487], ["H", "2i", 0.1913, 0.2104, 0.6505], ["H", "2i", 0.2301, 0.3871, 0.5554], ["H", "2i", 0.3129, 0.3707, 0.879], ["H", "2i", 0.3549, 0.0865, 0.9414], ["H", "2i", 0.3696, 0.8843, 0.1009], ["H", "2i", 0.3131, 0.4422, 0.0434], ["H", "2i", 0.3292, 0.2335, 0.2158], ["H", "2i", 0.3677, 0.6177, 0.6052], ["H", "2i", 0.4623, 0.8603, 0.5417], ["H", "2i", 0.5232, 0.3402, 1.0218], ["H", "2i", 0.5378, 0.1327, 0.1913], ["O", "2i", 0.3794, 0.943, 0.3006], ["N", "2i", 0.1104, 0.7453, 0.8832]], "relaxed_in": "r²SCAN+rVV10", "starting_structure": "a measured one from the Crystallography Open Database"}, "ground_state": {"method": "r²SCAN+rVV10", "program": "our DFT code", "energy_above_hull_meV_per_atom": 183, "magnetic_order": "none"}, "notes_on_the_results": {"notes": ["The basins leave out 3% of the cell, where the density is under 0.001 electrons per bohr³.", "The remaining notes are on the crystal's structure and ground state.", "The crystal's relaxation moved far from the starting structure.", "Its volume ends 7% smaller than in the measured structure from which it began. The calculation leaves out thermal and zero-point expansion.", "In our tests on crystals of molecules, so narrow a gap in r²SCAN+rVV10 was typically 25 to 40% narrower than HSE06's, which may itself be too narrow."]}, "run_times": {"this_property": ["Our DFT code, r²SCAN+rVV10 single point with Bader charges (68 atoms, 75 k-points): 36 s on 16 vCPUs (AMD EPYC)."]}}